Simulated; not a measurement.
{"formula": "Mg2Sn", "space_group": "Fm-3m", "property": "point defect", "of": {"defect": "Sb on Sn's site"}, "method": {"name": "r²SCAN supercell at one k-point, searched from several starting structures in PBEsol, corrected for its size, and set against HSE06's band edges", "program": "VASP 6.6.1, with our DFT code for the band edges and the permittivity, and pydefect 0.10.1 for the correction"}, "notes": ["Charges from +1 to −1 were calculated, in a supercell of 48 atoms whose images lie 11.7 Å apart. There, at one mean-value k-point, away from Γ, VASP relaxed nine defect structures with PBEsol, and then, with r²SCAN, the best at each charge that the defect held. A relaxation stops, often at its first step in the second functional, once it is predicted to gain under 4 meV more in the first or 8 meV in the second, and that gain is counted. One that runs out of steps may have up to 50 meV left. The size correction (after Kumagai and Oba) uses a static permittivity of 22.", "Aligned by the mean electrostatic potential, HSE06's valence-band top lies 0.12 eV below r²SCAN's, and its conduction-band bottom 0.10 eV below r²SCAN's, whose gap is 0.17 eV with the supercell's settings. Unless it is said below, a deep level stays put while those edges move, so its depth changes by that edge's shift.", "Only the nearest neighbours are listed, so longer bonds may be left out.", "The values leave out spin–orbit coupling.", "The remaining notes are on the crystal's structure and ground state.", "With spin–orbit coupling a gap in r²SCAN is usually too narrow, so it needn't be nearer the real one than the gap without."], "caution": "Some of these results are doubtful; see the notes after them.", "values": {"host_band_gap_eV": 0.2, "stable_charges": [1, 0], "transition_levels": [{"charges": "+1/0", "above_valence_band_eV": 0.19, "below_conduction_band_eV": 0.01, "kind": "shallow donor"}], "formation_energy_with_fermi_level_at_valence_band_top_eV": {"+1": -0.08, "0": 0.11}, "formation_energy_with_fermi_level_in_mid_gap_eV": 0.02, "growth_for_these_energies": {"favours_the_defect": "most", "chemical_potentials_from_elements_at_0_K_eV": {"Sb": -1.29, "Sn": -0.78}, "in_equilibrium_with": ["elemental Mg", "solid Mg₃Sb₂ from the Materials Project"]}}, "structure": {"cell": {"a": 6.76}, "sites": [["Mg", "8c", 0.25, 0.25, 0.25], ["Sn", "4a", 0, 0, 0]], "relaxed_in": "r²SCAN", "starting_structure": "a measured one from the Crystallography Open Database"}, "ground_state": {"method": "r²SCAN", "program": "our DFT code", "energy_above_hull_meV_per_atom": 0, "magnetic_order": "none"}, "notes_on_the_results": {"notes": ["The level (+1/0) is shallow: no deeper state of its electron was found by a search that began in PBEsol, and a hydrogen-like model with a calculated band mass of 0.24 free-electron masses binds it by under 0.01 eV.", "At a charge of +1, it has 8 Mg at 2.99 Å, where Sn had 8 Mg at 2.93 Å.", "At a charge of −1 the extra electrons spread widely from each of the search's usual starting structures that settled in PBEsol, whose conduction band lies too low. So three distorted starting structures were relaxed again at a k-point where that band lies 0.54 eV higher. None gave a settled structure with those electrons localised in the gap. A DX centre isn't ruled out.", "With the Fermi level less than 0.08 eV above the valence-band top its energy is below zero, so it would form until it had pushed the Fermi level back.", "The remaining notes are on the crystal's structure and ground state.", "In r²SCAN, a gap as narrow as this crystal's is often half the real one, or less."], "on_the_method": {"known_error": "Twenty donors' levels were 0.15 eV from measured ones on average, but the seven deeper than 0.1 eV were 0.4 off and the worst 1.4; formation energies were 0.5 eV off for Schottky and Frenkel pairs, nearly all in halides, and a like calculation of neutral oxygen vacancies was 0.8 eV off."}}, "run_times": {"this_property": ["Our DFT code, r²SCAN single point (3 atoms, 5×5×5 k-mesh): 3 s on 4 vCPUs (Intel Xeon 6975P-C).", "Our DFT code, HSE06 single point with band energies (3 atoms, 6×6×6 k-mesh, bands at 2 k-points): 15 s on 16 vCPUs (Intel Xeon).", "Our DFT code, r²SCAN single point with band energies (3 atoms, 6×6×6 k-mesh, bands at 4 k-points): 3 s on 4 vCPUs (AMD EPYC).", "Our DFT code, r²SCAN DFPT Γ-point phonons, permittivity and Born charges with their ground state (3 atoms, 6×6×6 k-mesh, 9×9×9 k-mesh for the density and further k-points of its own for the field's response): 38 s on 4 vCPUs (AMD EPYC).", "pydefect, finite-size charge corrections, 8 runs: 2 to 3 s each on 4 vCPUs (AMD EPYC), summing to 20 s.", "Its runs, timed or not, include those on the perfect crystal, and any on an element, but not those behind its hull of competing phases."]}}